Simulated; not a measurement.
{"material": "FeB₄ on GaN(000-1)", "family": "contacts to nitride semiconductors", "design": {"semiconductor": "GaN", "face": "(000-1)", "contact": "FeB4"}, "name": "FeB₄ on GaN(000-1)", "semiconductor": "GaN", "semiconductor_face": "(000-1)", "contact": "FeB4", "contact_structure": "relaxed from COD 1512396", "contact_space_group": "Pnnm", "spin": "none, so any magnetic order is left out", "terminating_element": null, "segregated_element": null, "method": "Periodic cells of alternating semiconductor and contact, each with two interfaces and its own orientation of the contact, which takes the strain. The learned potential PET-MAD chose each cell's endings and arrangement. Our DFT code then relaxed all but the semiconductor's middle in r²SCAN (PAW, 480 eV). A barrier joins r²SCAN's Fermi level to the bulk's HSE06 band edges through the electrostatic potential in that middle, with spin–orbit coupling in the valence edge. It is the named face's, and the interface energy is the mean of that face's and the opposite one's. The interface energy is against the bulk semiconductor and the strained contact, whose strain energy is the learned potential's, at the chemical potentials given, which are in the middle of any range that is left free, and against the pure element for any added atoms. That with no reservoir has each cell at the potentials that favour it least, of those that the two crystals allow. A relaxation has settled once its forces are under 0.12 eV/Å and the next step promises under 0.03 eV, or once they are under 0.35 eV/Å and two steps have gained under 0.03 eV.", "check_against_measurements": {"summary": "This method failed its comparison with measurements on such contacts. Against published electron barriers of 13 contacts on GaN and AlN, it was 1.16 eV off (root mean square), though studies of n-type and p-type layers differ by more than that among themselves. Within one study, the difference between two contacts was 1.00 eV off, which is worse than the 0.42 eV of predicting none. AlGaN₂, BN, most compounds and interface energies are unchecked. That comparison came before the search was made to favour stoichiometric faces, and a rerun of most of its cases was still worse than predicting none. The calculated gaps of GaN and AlN are 3.15 and 5.61 eV, against a measured 3.43 (Liu et al., MRS Proceedings) and 6.02 (Physical Review B 82, 075208, 2010). So these values are this method's, and aren't known to be a real contact's.", "properties": {}}, "notes": ["on this polar face the barrier is rough, as the potential's slope in the semiconductor's middle is followed in a straight line to the face", "every interface is clean and at 0 K; the search lets the outer 3 to 4 Å of each crystal mix, which for a reactive metal can take up most or all of the contact, as that may be only 11 Å thick", "the search is short and can miss the lowest arrangement, and the barriers have no image lowering or band bending", "the k-mesh is shifted to leave out the zone's centre, so states at a band's very edge aren't sampled; a negative barrier means that the Fermi level lies in the band, and its size is rough", "VASP supplied the band edges' small steps from the k-mesh to the true extrema, and the spin–orbit shift", "in choosing the cells, any more or less N than a stoichiometric face has was priced at whichever end of the semiconductor's range of chemical potentials favours it least", "the search could add or remove outer atoms, so the element that meets the contact needn't be the one that usually ends this face"], "caution": "Some of these results are doubtful; see the notes after them.", "electron_barrier_eV": 0.01, "hole_barrier_eV": 3.14, "hse06_band_gap_eV": 3.15, "interface_energy_J_per_m2": 1.76, "interface_energy_with_no_reservoir_J_per_m2": 1.84, "values_are": "means over the cells", "cells_without_a_result": 0, "barrier_standard_error_eV": 0.19, "barrier_standard_error_is": "from the 0.27 eV by which such a contact's cells usually scatter", "chemical_potentials_against_the_elements_eV": {"Ga": -0.65, "N": -0.65, "Fe": -0.23, "B": -0.06}, "cells": [{"contact_face": "(001)", "contact_strains_percent": [5.9, 5.2], "area_angstrom2": 52.8, "formula": "B76Fe22Ga54N54", "electron_barrier_eV": 0.02, "hole_barrier_eV": 3.14, "interface_energy_J_per_m2": 2.05, "rough_electron_barrier_at_the_opposite_face_eV": 1.75, "k_mesh": [6, 4, 1], "largest_force_eV_per_angstrom": 0.112, "relaxation_settled": true, "thickest_mixed_layer_angstrom": 0.0, "contact_atoms": 98, "contact_atoms_over_3.6_angstrom_from_the_semiconductors": 66, "structure_from_the_learned_potential": {"lattice_angstrom": [[4.783, 2.761, 0.0], [-4.783, 8.284, 0.0], [1.646, -4.012, 37.798]], "species": ["Fe", "B", "B", "B", "B", "B", "B", "B", "B", "Fe", "B", "B", "B", "Fe", "B", "Fe", "B", "B", "B", "B", "B", "Fe", "B", "Fe", "B", "B", "B", "B", "B", "Fe", "Ga", "Ga", "Ga", "Ga", "Ga", "Ga", "N", "N", "N", "N", "N", "N", "Ga", "Ga", "Ga", "Ga", "Ga", "Ga", "N", "N", "N", "N", "N", "N", "Ga", "Ga", "Ga", "Ga", "Ga", "Ga", "N", "N", "N", "N", "N", "N", "Ga", "Ga", "Ga", "Ga", "Ga", "Ga", "N", "N", "N", "N", "N", "N", "Ga", "Ga", "Ga", "Ga", "Ga", "Ga", "N", "N", "N", "N", "N", "N", "Ga", "Ga", "Ga", "Ga", "Ga", "Ga", "N", "N", "N", "N", "N", "N", "Ga", "Ga", "Ga", "Ga", "Ga", "Ga", "N", "N", "N", "N", "N", "N", "Ga", "Ga", "Ga", "Ga", "Ga", "Ga", "N", "N", "N", "N", "N", "N", "Ga", "Ga", "Ga", "Ga", "Ga", "Ga", "N", "N", "N", "N", "N", "N", "B", "B", "B", "B", "B", "Fe", "Fe", "Fe", "B", "B", "B", "B", "B", "B", "Fe", "B", "B", "Fe", "B", "B", "B", "B", "B", "B", "B", "Fe", "B", "Fe", "Fe", "Fe", "B", "B", "B", "B", "B", "B", "B", "B", "Fe", "Fe", "B", "B", "B", "B", "B", "B", "B", "B", "Fe", "Fe", "B", "B", "B", "B", "B", "B", "B", "B", "Fe", "Fe", "B", "B", "B", "B", "B", "B", "B", "B"], "cartesian_positions_angstrom": [[-0.118, 7.935, -15.728], [-3.479, 6.825, -15.682], [1.921, 7.762, -15.676], [-2.196, 8.012, -15.662], [0.839, 2.008, -15.639], [-1.121, 2.609, -15.613], [4.324, 3.598, -15.625], [-1.612, 6.251, -15.552], [0.19, 3.822, -15.553], [2.242, 3.728, -15.562], [0.142, 9.513, -14.264], [-1.526, 8.975, -14.228], [1.323, 6.952, -14.253], [-1.354, 4.381, -14.305], [2.029, 2.071, -14.187], [-3.688, 8.595, -14.255], [2.466, 5.291, -14.205], [3.746, 2.63, -14.152], [0.81, 4.425, -13.928], [-1.64, 6.308, -13.526], [-0.151, 5.68, -13.124], [-0.111, 7.823, -13.166], [-3.32, 6.78, -13.072], [2.323, 3.56, -13.03], [-0.382, 0.957, -12.769], [-2.1, 7.928, -12.917], [0.792, 2.19, -12.882], [-2.837, 5.174, -12.884], [-1.168, 2.49, -12.858], [1.645, 6.019, -12.53], [-1.595, 8.275, -10.795], [1.627, 2.772, -10.747], [-0.013, 5.488, -10.682], [-3.208, 5.544, -10.681], [-1.562, 2.718, -10.63], [-0.027, 0.087, -10.727], [1.589, 6.44, -10.089], [1.618, 0.923, -10.067], [-1.59, 6.429, -10.072], [-0.017, 9.247, -10.114], [0.009, 3.668, -10.045], [3.174, 3.685, -9.95], [-1.592, 6.445, -8.108], [1.601, 0.916, -8.112], [0.01, 3.67, -8.083], [-0.011, 9.219, -8.13], [3.185, 3.67, -8.037], [1.596, 6.434, -8.076], [-3.196, 5.523, -7.494], [-0.001, 5.518, -7.472], [-4.77, 8.277, -7.455], [-1.595, 2.767, -7.449], [-1.587, 8.281, -7.476], [1.587, 2.744, -7.44], [1.591, 8.287, -5.519], [-1.59, 8.284, -5.515], [3.188, 5.526, -5.494], [-0.002, 5.522, -5.506], [0.009, -0.004, -5.503], [1.593, 2.754, -5.493], [0.001, 9.2, -4.874], [-3.183, 9.198, -4.868], [1.59, 6.447, -4.877], [-1.598, 6.441, -4.88], [3.192, 3.68, -4.873], [0.0, 3.683, -4.869], [0.0, 9.204, -2.917], [-3.188, 9.204, -2.917], [1.594, 6.443, -2.917], [-1.594, 6.443, -2.917], [3.188, 3.682, -2.917], [0.0, 3.682, -2.917], [1.594, 8.284, -2.277], [-1.594, 8.284, -2.277], [3.188, 5.522, -2.277], [0.0, 5.522, -2.277], [0.0, 0.0, -2.277], [1.594, 2.761, -2.277], [1.594, 8.284, -0.32], [-1.594, 8.284, -0.32], [3.188, 5.522, -0.32], [0.0, 5.522, -0.32], [0.0, 0.0, -0.32], [1.594, 2.761, -0.32], [0.0, 9.204, 0.32], [-3.188, 9.204, 0.32], [1.594, 6.443, 0.32], [-1.594, 6.443, 0.32], [3.188, 3.682, 0.32], [0.0, 3.682, 0.32], [0.0, 9.204, 2.277], [-3.188, 9.204, 2.277], [1.594, 6.443, 2.277], [-1.594, 6.443, 2.277], [3.188, 3.682, 2.277], [0.0, 3.682, 2.277], [1.594, 8.284, 2.917], [-1.594, 8.284, 2.917], [3.188, 5.522, 2.917], [0.0, 5.522, 2.917], [0.0, 0.0, 2.917], [1.594, 2.761, 2.917], [1.599, 8.282, 4.856], [-1.588, 8.28, 4.855], [3.188, 5.53, 4.857], [0.004, 5.526, 4.866], [-0.005, 0.002, 4.852], [1.59, 2.772, 4.857], [0.007, 9.205, 5.51], [-3.188, 9.206, 5.479], [1.599, 6.447, 5.537], [-1.596, 6.439, 5.522], [3.187, 3.691, 5.517], [-0.008, 3.685, 5.529], [1.595, 0.928, 7.392], [0.018, 9.203, 7.439], [-1.602, 6.43, 7.457], [3.183, 3.704, 7.45], [-0.023, 3.682, 7.468], [1.612, 6.454, 7.48], [-1.605, 8.292, 8.054], [1.584, 2.75, 8.068], [0.017, 0.018, 8.076], [0.014, 5.533, 8.119], [1.588, 8.29, 8.178], [3.183, 5.517, 8.201], [-1.6, 8.272, 9.954], [1.563, 2.727, 9.974], [-0.02, 11.036, 9.978], [0.06, 5.576, 10.038], [1.552, 8.301, 10.147], [3.156, 5.47, 10.181], [-1.576, 6.487, 10.658], [-0.089, 9.23, 10.679], [0.034, 3.682, 10.681], [3.133, 3.571, 10.694], [-3.169, 9.19, 10.775], [1.619, 6.472, 10.884], [0.209, 4.129, 12.062], [-0.563, 9.641, 12.087], [-1.221, 6.414, 12.101], [3.129, 2.92, 12.096], [-2.463, 9.471, 12.149], [0.448, 0.507, 12.542], [-2.128, 4.454, 12.56], [0.652, 5.984, 12.808], [-2.866, 8.165, 13.502], [0.539, 9.661, 13.514], [-2.307, 6.342, 13.53], [3.562, 3.793, 13.523], [1.158, 7.928, 13.548], [-0.527, 3.93, 13.604], [-0.898, 7.971, 13.688], [2.93, 5.503, 13.649], [0.061, 2.209, 13.643], [1.542, 3.802, 13.709], [0.514, 6.863, 14.931], [1.747, 5.441, 14.969], [-0.601, 9.61, 14.971], [0.061, 4.967, 14.97], [2.946, 2.762, 14.988], [-1.199, 6.394, 15.001], [1.269, 2.243, 14.99], [0.322, 0.413, 15.015], [-2.278, 9.074, 15.012], [-2.071, 4.534, 15.061], [1.516, 3.854, 16.385], [-0.886, 7.999, 16.351], [3.578, 3.728, 16.434], [1.165, 7.86, 16.405], [0.099, 2.17, 16.439], [-2.326, 6.324, 16.444], [2.929, 5.517, 16.442], [0.538, 9.671, 16.43], [-0.545, 3.958, 16.445], [-2.95, 8.119, 16.43], [-2.081, 4.542, 17.791], [0.312, 0.406, 17.847], [1.776, 5.427, 17.865], [-0.612, 9.589, 17.862], [2.928, 2.776, 17.88], [0.527, 6.908, 17.85], [1.24, 2.265, 17.887], [-1.162, 6.415, 17.851], [0.091, 4.933, 17.861], [-2.304, 9.074, 17.88], [1.513, 3.844, 19.398], [-0.884, 8.002, 19.315], [3.598, 3.713, 19.323], [1.179, 7.878, 19.277], [0.094, 2.157, 19.329], [-2.307, 6.326, 19.293], [2.934, 5.535, 19.291], [0.531, 9.687, 19.31], [-0.568, 3.981, 19.287], [-2.962, 8.134, 19.33], [-2.086, 4.561, 20.694], [0.325, 0.401, 20.873], [1.767, 5.494, 20.713], [-0.617, 9.583, 20.755], [2.938, 2.744, 20.739], [0.529, 6.936, 20.723], [1.23, 2.235, 20.82], [-1.159, 6.405, 20.73], [0.062, 4.962, 20.712], [-2.297, 9.064, 20.787]]}, "structure_relaxed_in_r2scan": {"lattice_angstrom": [[4.783, 2.761, 0.0], [-4.783, 8.284, 0.0], [1.784, -3.985, 37.885]], "species": ["Fe", "B", "B", "B", "B", "B", "B", "B", "B", "Fe", "B", "B", "B", "Fe", "B", "Fe", "B", "B", "B", "B", "B", "Fe", "B", "Fe", "B", "B", "B", "B", "B", "Fe", "Ga", "Ga", "Ga", "Ga", "Ga", "Ga", "N", "N", "N", "N", "N", "N", "Ga", "Ga", "Ga", "Ga", "Ga", "Ga", "N", "N", "N", "N", "N", "N", "Ga", "Ga", "Ga", "Ga", "Ga", "Ga", "N", "N", "N", "N", "N", "N", "Ga", "Ga", "Ga", "Ga", "Ga", "Ga", "N", "N", "N", "N", "N", "N", "Ga", "Ga", "Ga", "Ga", "Ga", "Ga", "N", "N", "N", "N", "N", "N", "Ga", "Ga", "Ga", "Ga", "Ga", "Ga", "N", "N", "N", "N", "N", "N", "Ga", "Ga", "Ga", "Ga", "Ga", "Ga", "N", "N", "N", "N", "N", "N", "Ga", "Ga", "Ga", "Ga", "Ga", "Ga", "N", "N", "N", "N", "N", "N", "Ga", "Ga", "Ga", "Ga", "Ga", "Ga", "N", "N", "N", "N", "N", "N", "B", "B", "B", "B", "B", "Fe", "Fe", "Fe", "B", "B", "B", "B", "B", "B", "Fe", "B", "B", "Fe", "B", "B", "B", "B", "B", "B", "B", "Fe", "B", "Fe", "Fe", "Fe", "B", "B", "B", "B", "B", "B", "B", "B", "Fe", "Fe", "B", "B", "B", "B", "B", "B", "B", "B", "Fe", "Fe", "B", "B", "B", "B", "B", "B", "B", "B", "Fe", "Fe", "B", "B", "B", "B", "B", "B", "B", "B"], "cartesian_positions_angstrom": [[-0.227, 7.864, -15.816], [-3.534, 6.719, -15.758], [1.855, 7.647, -15.749], [-2.267, 7.918, -15.756], [0.813, 1.896, -15.718], [-1.196, 2.531, -15.698], [4.288, 3.508, -15.711], [-1.716, 6.151, -15.578], [0.133, 3.723, -15.588], [2.216, 3.603, -15.697], [0.104, 9.426, -14.317], [-1.553, 8.867, -14.317], [1.3, 6.906, -14.305], [-1.393, 4.181, -14.293], [1.979, 1.957, -14.235], [-3.764, 8.5, -14.325], [2.462, 5.134, -14.263], [3.694, 2.532, -14.225], [0.642, 4.241, -13.845], [-1.686, 6.195, -13.672], [-0.28, 5.533, -13.061], [-0.185, 7.723, -13.268], [-3.336, 6.684, -13.106], [2.268, 3.466, -13.137], [-0.427, 0.869, -12.781], [-2.123, 7.823, -12.954], [0.742, 2.098, -12.916], [-2.876, 5.098, -12.86], [-1.236, 2.398, -12.857], [1.549, 5.894, -12.717], [-1.606, 8.256, -10.81], [1.627, 2.761, -10.778], [0.005, 5.507, -10.678], [-3.191, 5.544, -10.696], [-1.605, 2.748, -10.679], [-0.033, 0.098, -10.778], [1.582, 6.462, -10.015], [1.62, 0.917, -10.066], [-1.58, 6.434, -10.05], [-0.022, 9.248, -10.137], [0.003, 3.669, -10.059], [3.162, 3.699, -9.967], [-1.591, 6.447, -8.106], [1.599, 0.919, -8.131], [0.003, 3.673, -8.104], [-0.016, 9.225, -8.16], [3.179, 3.681, -8.067], [1.593, 6.444, -8.066], [-3.203, 5.54, -7.476], [-0.004, 5.516, -7.453], [-4.777, 8.282, -7.458], [-1.594, 2.771, -7.436], [-1.587, 8.287, -7.47], [1.584, 2.75, -7.441], [1.586, 8.292, -5.522], [-1.591, 8.287, -5.523], [3.188, 5.526, -5.499], [-0.004, 5.52, -5.508], [0.005, -0.002, -5.517], [1.59, 2.756, -5.505], [-0.002, 9.206, -4.862], [-3.185, 9.201, -4.86], [1.59, 6.449, -4.864], [-1.598, 6.444, -4.868], [3.19, 3.681, -4.863], [0.001, 3.684, -4.855], [0.0, 9.204, -2.917], [-3.188, 9.204, -2.917], [1.594, 6.443, -2.917], [-1.594, 6.443, -2.917], [3.188, 3.682, -2.917], [0.0, 3.682, -2.917], [1.594, 8.284, -2.277], [-1.594, 8.284, -2.277], [3.188, 5.522, -2.277], [0.0, 5.522, -2.277], [0.0, 0.0, -2.277], [1.594, 2.761, -2.277], [1.594, 8.284, -0.32], [-1.594, 8.284, -0.32], [3.188, 5.522, -0.32], [0.0, 5.522, -0.32], [0.0, 0.0, -0.32], [1.594, 2.761, -0.32], [0.0, 9.204, 0.32], [-3.188, 9.204, 0.32], [1.594, 6.443, 0.32], [-1.594, 6.443, 0.32], [3.188, 3.682, 0.32], [0.0, 3.682, 0.32], [0.0, 9.204, 2.277], [-3.188, 9.204, 2.277], [1.594, 6.443, 2.277], [-1.594, 6.443, 2.277], [3.188, 3.682, 2.277], [0.0, 3.682, 2.277], [1.594, 8.284, 2.917], [-1.594, 8.284, 2.917], [3.188, 5.522, 2.917], [0.0, 5.522, 2.917], [0.0, 0.0, 2.917], [1.594, 2.761, 2.917], [1.6, 8.278, 4.863], [-1.588, 8.275, 4.86], [3.187, 5.524, 4.862], [0.004, 5.522, 4.873], [-0.004, -0.003, 4.856], [1.591, 2.769, 4.863], [0.007, 9.202, 5.508], [-3.186, 9.203, 5.475], [1.601, 6.443, 5.533], [-1.594, 6.436, 5.521], [3.19, 3.685, 5.516], [-0.008, 3.68, 5.523], [1.597, 0.918, 7.398], [0.024, 9.194, 7.45], [-1.599, 6.425, 7.469], [3.187, 3.699, 7.461], [-0.022, 3.675, 7.475], [1.618, 6.446, 7.492], [-1.599, 8.289, 8.044], [1.587, 2.743, 8.047], [0.016, 0.007, 8.069], [0.015, 5.525, 8.1], [1.592, 8.283, 8.17], [3.19, 5.509, 8.194], [-1.598, 8.273, 9.957], [1.572, 2.737, 9.962], [-0.002, 11.035, 9.993], [0.075, 5.574, 10.04], [1.564, 8.283, 10.174], [3.157, 5.462, 10.218], [-1.563, 6.489, 10.629], [-0.083, 9.218, 10.672], [0.043, 3.677, 10.65], [3.141, 3.552, 10.681], [-3.16, 9.205, 10.747], [1.63, 6.471, 10.861], [0.198, 4.145, 12.036], [-0.513, 9.622, 12.102], [-1.204, 6.35, 12.07], [3.175, 2.881, 12.112], [-2.553, 9.487, 12.148], [0.451, 0.396, 12.601], [-1.982, 4.467, 12.668], [0.627, 5.953, 12.748], [-2.78, 8.125, 13.49], [0.621, 9.614, 13.532], [-2.292, 6.323, 13.506], [3.631, 3.732, 13.547], [1.208, 7.861, 13.548], [-0.407, 3.836, 13.635], [-0.815, 7.931, 13.739], [3.072, 5.429, 13.667], [0.124, 2.118, 13.674], [1.639, 3.73, 13.741], [0.608, 6.775, 14.931], [1.845, 5.375, 14.989], [-0.527, 9.542, 15.012], [0.173, 4.883, 15.017], [3.02, 2.696, 15.03], [-1.113, 6.326, 15.012], [1.352, 2.147, 15.028], [0.394, 0.313, 15.045], [-2.202, 8.984, 15.028], [-1.964, 4.472, 15.172], [1.639, 3.739, 16.379], [-0.835, 7.947, 16.357], [3.673, 3.64, 16.472], [1.228, 7.766, 16.443], [0.186, 2.081, 16.486], [-2.24, 6.246, 16.479], [3.036, 5.435, 16.487], [0.617, 9.608, 16.469], [-0.43, 3.903, 16.489], [-2.876, 8.045, 16.461], [-1.997, 4.46, 17.729], [0.397, 0.308, 17.891], [1.868, 5.338, 17.891], [-0.52, 9.504, 17.896], [2.992, 2.646, 17.901], [0.613, 6.766, 17.898], [1.312, 2.183, 17.919], [-1.079, 6.351, 17.874], [0.178, 4.949, 17.917], [-2.192, 9.033, 17.904], [1.612, 3.768, 19.449], [-0.843, 7.93, 19.387], [3.672, 3.631, 19.328], [1.256, 7.793, 19.269], [0.14, 2.098, 19.32], [-2.268, 6.263, 19.287], [3.074, 5.429, 19.279], [0.646, 9.617, 19.301], [-0.483, 3.92, 19.271], [-2.877, 8.068, 19.345], [-2.009, 4.513, 20.719], [0.402, 0.292, 20.82], [1.876, 5.416, 20.71], [-0.541, 9.513, 20.77], [2.999, 2.692, 20.747], [0.628, 6.872, 20.71], [1.265, 2.176, 20.841], [-1.07, 6.323, 20.724], [0.153, 4.881, 20.692], [-2.236, 8.977, 20.819]]}}, {"contact_face": "(100)", "contact_strains_percent": [6.4, 5.2], "area_angstrom2": 35.2, "formula": "B47Fe13Ga36N36", "electron_barrier_eV": 0.01, "hole_barrier_eV": 3.14, "interface_energy_J_per_m2": 1.47, "rough_electron_barrier_at_the_opposite_face_eV": 0.68, "k_mesh": [6, 6, 1], "largest_force_eV_per_angstrom": 0.042, "relaxation_settled": true, "thickest_mixed_layer_angstrom": 0.0, "contact_atoms": 60, "contact_atoms_over_3.6_angstrom_from_the_semiconductors": 39, "structure_from_the_learned_potential": {"lattice_angstrom": [[6.377, 0.0, 0.0], [3.188, 5.523, 0.0], [3.197, 1.568, 36.806]], "species": ["B", "B", "B", "B", "B", "B", "Fe", "Fe", "B", "B", "B", "B", "B", "B", "B", "B", "Fe", "Fe", "Fe", "Ga", "Ga", "Ga", "Ga", "N", "N", "N", "N", "Ga", "Ga", "Ga", "Ga", "N", "N", "N", "N", "Ga", "Ga", "Ga", "Ga", "N", "N", "N", "N", "Ga", "Ga", "Ga", "Ga", "N", "N", "N", "N", "Ga", "Ga", "Ga", "Ga", "N", "N", "N", "N", "Ga", "Ga", "Ga", "Ga", "N", "N", "N", "N", "Ga", "Ga", "Ga", "Ga", "N", "N", "N", "N", "Ga", "Ga", "Ga", "Ga", "N", "N", "N", "N", "Ga", "Ga", "Ga", "Ga", "N", "N", "N", "N", "B", "B", "B", "B", "B", "B", "B", "Fe", "Fe", "B", "B", "B", "B", "B", "B", "B", "B", "Fe", "Fe", "B", "B", "B", "B", "B", "B", "B", "B", "Fe", "Fe", "B", "B", "B", "B", "B", "B", "B", "B", "Fe", "Fe", "B", "B"], "cartesian_positions_angstrom": [[6.376, 2.12, -15.632], [3.18, 2.117, -15.624], [4.78, 4.876, -15.526], [7.968, 4.835, -15.467], [4.779, 3.134, -15.364], [7.966, 3.142, -15.343], [1.584, 1.211, -14.627], [4.783, 1.127, -14.506], [4.778, 4.588, -13.774], [7.966, 4.613, -13.607], [4.777, 2.79, -13.324], [6.266, 0.134, -13.247], [3.292, 0.135, -13.247], [3.146, 1.912, -13.246], [6.409, 1.912, -13.231], [7.965, 2.819, -13.1], [6.217, 3.872, -12.482], [3.34, 3.872, -12.478], [1.59, 0.69, -12.313], [1.594, 2.757, -10.721], [4.784, 2.757, -10.713], [3.237, 0.011, -10.66], [6.328, 0.013, -10.66], [3.168, 3.665, -10.063], [6.398, 3.664, -10.059], [1.595, 0.924, -10.068], [4.782, 0.948, -10.051], [4.782, 0.929, -8.075], [6.382, 3.674, -8.068], [3.184, 3.674, -8.069], [1.594, 0.911, -8.074], [1.594, 2.749, -7.472], [3.191, -0.004, -7.479], [6.373, -0.004, -7.48], [4.782, 2.764, -7.47], [-0.0, -0.001, -5.498], [1.595, 2.758, -5.491], [3.19, -0.001, -5.498], [4.783, 2.762, -5.493], [4.783, 0.92, -4.887], [6.378, 3.681, -4.885], [1.594, 0.916, -4.886], [3.188, 3.681, -4.885], [4.783, 0.92, -2.917], [6.377, 3.682, -2.917], [1.594, 0.92, -2.917], [3.188, 3.682, -2.917], [0.0, 0.0, -2.277], [1.594, 2.761, -2.277], [3.188, 0.0, -2.277], [4.783, 2.761, -2.277], [0.0, 0.0, -0.32], [1.594, 2.761, -0.32], [3.188, 0.0, -0.32], [4.783, 2.761, -0.32], [4.783, 0.92, 0.32], [6.377, 3.682, 0.32], [1.594, 0.92, 0.32], [3.188, 3.682, 0.32], [4.783, 0.92, 2.277], [6.377, 3.682, 2.277], [1.594, 0.92, 2.277], [3.188, 3.682, 2.277], [0.0, 0.0, 2.917], [1.594, 2.761, 2.917], [3.188, 0.0, 2.917], [4.783, 2.761, 2.917], [0.001, 0.001, 4.86], [1.598, 2.765, 4.86], [3.19, 0.003, 4.864], [4.782, 2.765, 4.86], [4.786, 0.925, 5.511], [6.377, 3.681, 5.509], [1.591, 0.925, 5.511], [3.189, 3.684, 5.525], [6.378, 3.671, 7.442], [1.581, 0.932, 7.445], [4.797, 0.932, 7.445], [3.19, 3.687, 7.47], [3.189, 0.003, 8.055], [7.967, 2.764, 8.128], [4.788, 2.763, 8.129], [6.377, 0.009, 8.134], [6.378, 5.518, 9.95], [1.6, 2.767, 10.075], [4.781, 2.766, 10.076], [3.191, 5.514, 10.088], [3.191, 3.676, 10.708], [4.771, 0.912, 10.713], [1.609, 0.913, 10.714], [6.379, 3.706, 10.715], [1.998, 0.774, 12.16], [4.38, 0.775, 12.159], [6.379, 4.03, 12.185], [3.191, 3.8, 12.26], [3.189, 1.907, 12.775], [7.993, 4.688, 12.864], [4.762, 4.687, 12.864], [7.91, 2.684, 13.581], [4.846, 2.685, 13.58], [1.512, 0.572, 14.114], [4.863, 0.571, 14.117], [6.378, 1.613, 14.51], [7.959, 4.416, 14.594], [4.801, 4.417, 14.594], [3.193, 1.667, 14.598], [3.193, 3.393, 15.0], [6.378, 3.358, 14.992], [3.192, 5.414, 15.75], [6.377, 5.431, 15.747], [6.378, 1.97, 16.428], [3.19, 1.976, 16.41], [6.378, 3.684, 16.78], [3.194, 3.699, 16.812], [4.79, 0.949, 16.815], [1.598, 0.95, 16.812], [4.79, 4.749, 17.144], [7.968, 4.749, 17.137], [4.78, 2.681, 17.907], [1.601, 2.682, 17.898], [4.783, 0.621, 18.649], [1.599, 0.618, 18.647], [4.788, 4.418, 18.98], [7.974, 4.418, 18.975], [6.391, 1.645, 19.028], [3.183, 1.643, 19.031], [6.39, 3.37, 19.311], [3.184, 3.372, 19.307], [3.18, 5.416, 20.076], [6.391, 5.413, 20.077], [6.386, 1.948, 20.844], [3.185, 1.946, 20.844]]}, "structure_relaxed_in_r2scan": {"lattice_angstrom": [[6.377, 0.0, 0.0], [3.188, 5.523, 0.0], [3.187, 1.48, 37.024]], "species": ["B", "B", "B", "B", "B", "B", "Fe", "Fe", "B", "B", "B", "B", "B", "B", "B", "B", "Fe", "Fe", "Fe", "Ga", "Ga", "Ga", "Ga", "N", "N", "N", "N", "Ga", "Ga", "Ga", "Ga", "N", "N", "N", "N", "Ga", "Ga", "Ga", "Ga", "N", "N", "N", "N", "Ga", "Ga", "Ga", "Ga", "N", "N", "N", "N", "Ga", "Ga", "Ga", "Ga", "N", "N", "N", "N", "Ga", "Ga", "Ga", "Ga", "N", "N", "N", "N", "Ga", "Ga", "Ga", "Ga", "N", "N", "N", "N", "Ga", "Ga", "Ga", "Ga", "N", "N", "N", "N", "Ga", "Ga", "Ga", "Ga", "N", "N", "N", "N", "B", "B", "B", "B", "B", "B", "B", "Fe", "Fe", "B", "B", "B", "B", "B", "B", "B", "B", "Fe", "Fe", "B", "B", "B", "B", "B", "B", "B", "B", "Fe", "Fe", "B", "B", "B", "B", "B", "B", "B", "B", "Fe", "Fe", "B", "B"], "cartesian_positions_angstrom": [[6.392, 2.2, -15.8], [3.184, 2.201, -15.804], [4.79, 4.956, -15.696], [7.985, 4.922, -15.64], [4.789, 3.218, -15.552], [7.978, 3.222, -15.533], [1.608, 1.265, -14.771], [4.788, 1.215, -14.678], [4.779, 4.715, -13.928], [7.97, 4.682, -13.82], [4.781, 2.885, -13.543], [6.325, 0.228, -13.453], [3.237, 0.226, -13.453], [3.161, 1.987, -13.403], [6.419, 1.982, -13.414], [7.971, 2.895, -13.287], [6.231, 3.941, -12.72], [3.336, 3.949, -12.712], [1.598, 0.789, -12.367], [1.591, 2.754, -10.715], [4.784, 2.834, -10.802], [3.228, -0.054, -10.744], [6.343, -0.041, -10.74], [3.163, 3.654, -10.01], [6.4, 3.649, -9.998], [1.599, 0.897, -10.096], [4.782, 0.953, -10.136], [4.781, 0.93, -8.161], [6.38, 3.665, -8.073], [3.18, 3.667, -8.08], [1.595, 0.906, -8.121], [1.594, 2.735, -7.446], [3.195, 0.001, -7.479], [6.37, 0.002, -7.482], [4.779, 2.749, -7.454], [-0.001, 0.001, -5.522], [1.596, 2.75, -5.501], [3.194, 0.001, -5.521], [4.784, 2.753, -5.508], [4.785, 0.916, -4.866], [6.379, 3.681, -4.87], [1.596, 0.91, -4.867], [3.19, 3.682, -4.87], [4.783, 0.92, -2.917], [6.377, 3.682, -2.917], [1.594, 0.92, -2.917], [3.188, 3.682, -2.917], [0.0, 0.0, -2.277], [1.594, 2.761, -2.277], [3.188, 0.0, -2.277], [4.783, 2.761, -2.277], [0.0, 0.0, -0.32], [1.594, 2.761, -0.32], [3.188, 0.0, -0.32], [4.783, 2.761, -0.32], [4.783, 0.92, 0.32], [6.377, 3.682, 0.32], [1.594, 0.92, 0.32], [3.188, 3.682, 0.32], [4.783, 0.92, 2.277], [6.377, 3.682, 2.277], [1.594, 0.92, 2.277], [3.188, 3.682, 2.277], [0.0, 0.0, 2.917], [1.594, 2.761, 2.917], [3.188, 0.0, 2.917], [4.783, 2.761, 2.917], [0.002, -0.0, 4.867], [1.599, 2.764, 4.866], [3.191, 0.003, 4.873], [4.782, 2.764, 4.866], [4.79, 0.926, 5.504], [6.379, 3.679, 5.501], [1.592, 0.925, 5.505], [3.191, 3.684, 5.524], [6.376, 3.664, 7.447], [1.576, 0.93, 7.453], [4.8, 0.932, 7.452], [3.188, 3.683, 7.486], [3.189, 0.001, 8.02], [7.964, 2.762, 8.126], [4.788, 2.762, 8.13], [6.376, 0.006, 8.13], [6.382, 5.514, 9.921], [1.594, 2.762, 10.098], [4.787, 2.763, 10.107], [3.188, 5.511, 10.108], [3.188, 3.672, 10.71], [4.757, 0.898, 10.696], [1.625, 0.897, 10.682], [6.382, 3.72, 10.706], [2.012, 0.716, 12.142], [4.349, 0.726, 12.155], [6.391, 4.088, 12.184], [3.172, 3.78, 12.282], [3.18, 1.894, 12.711], [7.992, 4.685, 12.881], [4.773, 4.696, 12.89], [7.989, 2.693, 13.599], [4.758, 2.682, 13.604], [1.547, 0.58, 14.206], [4.847, 0.578, 14.202], [6.374, 1.625, 14.537], [7.956, 4.422, 14.607], [4.79, 4.423, 14.597], [3.18, 1.648, 14.623], [3.187, 3.371, 15.012], [6.372, 3.337, 15.009], [3.203, 5.425, 15.756], [6.39, 5.439, 15.781], [6.38, 1.967, 16.463], [3.192, 1.966, 16.478], [6.388, 3.683, 16.794], [3.199, 3.692, 16.811], [4.798, 0.937, 16.861], [1.604, 0.936, 16.856], [4.797, 4.732, 17.169], [7.973, 4.729, 17.159], [4.789, 2.672, 17.939], [1.599, 2.675, 17.93], [4.793, 0.621, 18.693], [1.6, 0.617, 18.69], [4.777, 4.413, 19.01], [7.971, 4.416, 19.0], [6.385, 1.651, 19.089], [3.178, 1.651, 19.089], [6.39, 3.375, 19.342], [3.189, 3.376, 19.344], [3.191, 5.413, 20.1], [6.386, 5.415, 20.102], [6.395, 1.937, 20.912], [3.183, 1.935, 20.913]]}}], "notes_on_the_results": {"notes": ["at electron barriers under 0.29 eV the Fermi level is inside r²SCAN's own conduction band, whose electrons may hold the barrier up", "the search could add or remove atoms at the chemical potentials given, as if from a reservoir, and the interface energy includes what that gained; had the two crystals been their only source, with pure elements left over, the same cells would give 1.84 J/m², or less if those elements reacted in turn"]}, "run_times": ["structure search with the learned potential PET-MAD, 2 runs (132 to 206 atoms): 1,144 to 1,471 s each on 16 vCPUs (AMD EPYC).", "r²SCAN relaxation in our DFT code, 2 runs (132 to 206 atoms): 232 to 566 s each on 16 vCPUs (Intel Xeon).", "r²SCAN single point in our DFT code (206 atoms): 2,728 s on 16 vCPUs (AMD EPYC).", "r²SCAN single point in our DFT code (132 atoms): 156 s on 16 vCPUs (Intel Xeon)."]}